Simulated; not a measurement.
{"formula": "KNOF2", "space_group": "Pnma", "property": "Seebeck coefficient against doping and temperature", "of": {"carriers": "holes"}, "method": {"name": "Boltzmann equation at a constant relaxation time, on HSE06's bands with spin–orbit coupling", "program": "The DFT code and BoltzTraP2 26.3.1", "known_error": "In our only tests with gaps over 1 eV in r²SCAN, on three oxides and TiCoSb, whose gaps reach 2.2 eV, it fell short of all 14 measured coefficients, typically by a third. Our tests had bands that were fitted to HSE06's levels at fewer k-points."}, "notes": ["Each mass is that of one parabolic band with as many holes and the same conductivity or Seebeck coefficient.", "While one sign of carrier conducts, the coefficient depends on how the relaxation time changes with energy, and not on its length. The second set of values has scattering in proportion to the density of states, which in doped crystals missed measurements by more, nearly always falling short, and sometimes had the wrong sign.", "Doping only moves the Fermi level in the static crystal's bands, which is crude at 10²¹ per cm³. Phonon drag and polarons are left out, and whether the crystal can be so doped or so heated isn't calculated.", "The remaining notes are on the crystal's structure and ground state.", "The gap in r²SCAN is typically 20 to 30% too narrow, by our tests."], "caution": "Some of these results are doubtful; see the notes after them.", "values": {"net_doping_per_cm3": [1e+18, 1e+19, 1e+20, 1e+21], "seebeck_coefficient_microvolt_per_K": {"300 K": [878, 680, 481, 282], "600 K": [898, 699, 500, 300], "900 K": [900, 702, 503, 303]}, "seebeck_coefficient_with_scattering_by_density_of_states_microvolt_per_K": {"300 K": [903, 705, 507, 312], "600 K": [949, 750, 552, 353], "900 K": [951, 753, 554, 354]}, "seebeck_coefficient_by_axis_microvolt_per_K": {"a": {"300 K": [853, 655, 456, 257], "600 K": [904, 706, 507, 309], "900 K": [921, 722, 524, 325]}, "b": {"300 K": [894, 696, 498, 299], "600 K": [907, 709, 510, 310], "900 K": [907, 708, 510, 309]}, "c": {"300 K": [853, 655, 456, 256], "600 K": [875, 677, 478, 278], "900 K": [882, 684, 485, 285]}}, "conductivity_over_relaxation_time_1e18_per_ohm_m_s": {"300 K": [0.0016, 0.016, 0.16, 1.5], "600 K": [0.0012, 0.012, 0.12, 1.2], "900 K": [0.00099, 0.0099, 0.099, 0.97]}, "conductivity_over_relaxation_time_by_axis_1e18_per_ohm_m_s": {"a": {"300 K": [0.00014, 0.0014, 0.014, 0.14], "600 K": [0.0001, 0.001, 0.01, 0.1], "900 K": [9.1e-05, 0.00091, 0.0091, 0.089]}, "b": {"300 K": [0.0028, 0.028, 0.28, 2.8], "600 K": [0.0024, 0.024, 0.24, 2.4], "900 K": [0.0021, 0.021, 0.21, 2.0]}, "c": {"300 K": [0.0017, 0.017, 0.17, 1.7], "600 K": [0.0011, 0.011, 0.11, 1.1], "900 K": [0.00082, 0.0082, 0.082, 0.8]}}, "fermi_level_below_the_valence_band_top_eV": {"300 K": [-0.22, -0.16, -0.1, -0.04], "600 K": [-0.47, -0.35, -0.23, -0.11], "900 K": [-0.72, -0.55, -0.37, -0.18]}, "conductivity_mass_in_electron_masses": {"300 K": [18, 18, 18, 18], "600 K": [23, 23, 23, 24], "900 K": [28, 28, 28, 29]}, "seebeck_mass_in_electron_masses": {"300 K": [20, 20, 20, 19], "600 K": [11, 11, 11, 11], "900 K": [7.8, 7.8, 7.8, 7.5]}, "highest_power_factor_over_relaxation_time_1e10_W_per_m_K2_s": {"300 K": 12, "600 K": 11, "900 K": 8.9}, "doping_at_that_power_factor_per_cm3": {"300 K": 1e+21, "600 K": 1e+21, "900 K": 1e+21}, "seebeck_coefficient_at_that_power_factor_microvolt_per_K": {"300 K": 282, "600 K": 300, "900 K": 303}, "gap_of_these_bands_eV": 5.1}, "structure": {"cell": {"a": 6.838, "b": 6.279, "c": 7.309}, "sites": [["K", "4c", 0.1152, 0.25, 0.1172], ["N", "4c", 0.0191, 0.25, 0.7117], ["O", "4c", 0.0485, 0.25, 0.5628], ["F", "8d", 0.1739, 0.0186, 0.8156]], "relaxed_in": "r²SCAN", "starting_structure": "a calculated one from the Materials Project"}, "ground_state": {"method": "r²SCAN", "program": "dft", "energy_above_hull_meV_per_atom": 0, "magnetic_order": "none"}, "notes_on_the_results": {"notes": ["The holes are so heavy that they may hop rather than move in bands, which the calculation assumes.", "HSE06's levels were calculated at every k-point. A rough fit to them, from r²SCAN's bands, served only to choose the first of those k-points.", "The bands have a gap of 5.10 eV, against a gap of 3.76 eV in r²SCAN with spin–orbit coupling.", "Within 0.3 eV of their top, the valence bands have maxima at a point near k = (0.18, 0.32, 0) (2 valleys), at the zone-boundary point k = (0, 0.5, 0) (one valley, 0.01 eV lower) and at the zone-boundary point k = (0.5, 0.5, 0) (one valley, shared by 2 bands, 0.03 eV lower). Here k is in the reciprocal axes of the conventional cell. Valleys with a barrier of under 15 meV between them count as one. Where two bands cross, the interpolation can make the crossing look like a valley.", "The sums count the calculated bands' states within 1.2 eV of the band edges, with BoltzTraP2's limit on the Fermi function's argument (fd._FD_XMAX) set to 60. For the second set, our script finds the mean squared velocity at each energy in bins of 0.005 meV, on up to eight randomly shifted k-meshes.", "BoltzTraP2 interpolated the bands from 63 k-points that symmetry leaves distinct, and misses further points near the edges by about 2 meV. As a check, the sums were repeated with those further points in the interpolation, with other random shifts. That changes the given tables of Seebeck coefficients and conductivities by 3% or less, with a coefficient's size taken as at least 86 μV/K and at most 500.", "The values without an axis are for grains of all orientations side by side. It can conduct under 5% as well along a as it does at best, so the coefficient there is of little use.", "The highest power factor is sought among the dopings of 10¹⁷ to 10²¹ per cm³ that give the coefficient the carriers' own sign, and leave the Fermi level within 0.5 eV of the gap. At 300, 600 and 900 K it is still rising at one of those limits.", "The remaining notes are on the crystal's structure and ground state.", "The crystal's relaxation moved far from the starting structure."]}, "run_times": {"this_property": ["r²SCAN+SOC single point with band energies, 4 runs (20 atoms, 36 k-points): from 14 s (bands at 9 k-points) to 37 s (bands at 68 k-points) on 16 vCPUs (AMD EPYC), summing to 85 s.", "Gaussian-process model of a hybrid's correction to the bands, 3 runs: 1 to 2 s each on 4 vCPUs (Intel Xeon), summing to 4 s.", "HSE06+SOC single point with band energies, 4 runs (20 atoms, 3×3×3 k-mesh, light settings): from 55 s (bands at 6 k-points) to 77 s (bands at 9 k-points) on 32 vCPUs (AMD EPYC), summing to 4.5 min.", "HSE06+SOC single point with band energies, 2 runs (20 atoms, 3×3×3 k-mesh, bands at 54 k-points, light settings): 10 to 11 min each on 32 vCPUs (Intel Xeon).", "BoltzTraP2, band interpolation and Boltzmann transport, 2 runs (20 atoms, 30 bands): 44 s (63 irreducible k-points) and 48 s (99 irreducible k-points) on 4 vCPUs (AMD EPYC).", "BoltzTraP2, band interpolation and search for valleys (20 atoms, 30 bands, 63 irreducible k-points): 3 s on 4 vCPUs (AMD EPYC).", "Together these used 14 vCPU-hours."]}}